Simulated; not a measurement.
{"formula": "Pa3Hg", "space_group": "P4/mmm", "property": "optical response and colour of a metal", "method": {"name": "r²SCAN", "program": "dft", "known_error": "In our tests on 21 metals, its reflectance near 633 nm missed the measured one by 4 percentage points in the median, but by 19 to 28 in copper, TiN and AuAl₂, and in an earlier test by 38 in VN."}, "notes": ["The spectrum is that of independent particles, without local fields or spin–orbit coupling. The free electrons' damping isn't calculated, but taken as 0.1 eV. The transitions between bands are smeared by 0.1 eV, and their lifetimes, which would smooth peaks and dips, are left out.", "A reflectance is a flat surface's at normal incidence, and the colour is that of its mirror reflection in daylight. They and ε are means over polarisations. The film is free-standing and has that mean ε, and the sunlight is AM1.5G. The sphere is far smaller than the wavelength, and a value for a range is a mean over photon energy.", "Correlation, which makes the electrons of a narrow f band heavier, is left out, so the real plasma energies are probably lower. r²SCAN misplaces the f levels of Pa, so the transitions from or to them are unreliable.", "The lowest plasmon is taken as the first energy at which ε₁ rises through zero with an ε₂ under 2, or under 5 if that zero is sharp. The strongest peak of energy loss can lie far higher. Over 8 eV ε₁ often grazes zero, so the plasmon can be many eV wide, and another zero could have counted. Its energy hasn't been tested against measurement.", "The remaining notes are on the crystal's structure and ground state.", "Few compounds of Pa have been made, so a missing competing phase is likelier than usual.", "DFT can miss strong correlation in the 5f bands of protactinium, so the real states at the Fermi level may be quite different."], "values": {"unscreened_plasma_energy_of_free_electrons_eV": 5.49, "least_unscreened_plasma_energy_over_polarisations_eV": 5.11, "polarisation_of_plasmon_and_onset": "along c", "lowest_plasmon_eV": 14.88, "interband_onset_eV": null, "reflectance_percent": {"450 nm": 64, "550 nm": 67, "633 nm": 68, "650 nm": 68}, "permittivity_at_633_nm": {"ε1": -11, "ε2": 33}, "interband_ε2": {"0.5 eV": 147, "0.75 eV": 74, "1 eV": 62, "1.25 eV": 46, "1.5 eV": 38, "2 eV": 32, "3 eV": 20, "5 eV": 8.6}, "plasmonic_quality_−ε1/ε2_at_633_nm": 0.33, "colour_CIELAB": {"L*": 85, "a*": 0, "b*": 2, "C*": 2}, "sunlight_absorbed_by_an_opaque_piece_percent": 28, "daylight_through_a_10_nm_film_percent": 13, "width_of_hyperbolic_range_eV": 0.0, "absorption_of_a_small_sphere_in_water_um2_per_um3": {"400 to 700 nm": 10, "700 to 1350 nm": 2.9}, "mean_interband_ε2_from_800_to_2500_nm": 66}, "structure": {"cell": {"a": 5.489, "c": 3.215}, "sites": [["Pa", "1a", 0, 0, 0], ["Pa", "2e", 0, 0.5, 0.5], ["Hg", "1c", 0.5, 0.5, 0]], "relaxed_in": "r²SCAN", "starting_structure": "a calculated one from the Alexandria database"}, "ground_state": {"method": "r²SCAN", "program": "dft", "energy_above_hull_meV_per_atom": 0, "magnetic_order": "none"}, "notes_on_the_results": {"notes": ["The free electrons' plasma energy is 5.49 eV (5.1 across c and 6.2 along c). The plasmon is given for light polarised along c, where the crystal conducts best. With the transitions between bands, the lowest plasmon lies at 14.88 eV, where that polarisation's ε₁ rises through zero and ε₂, with the free electrons' part, is 0.47.", "For light polarised along c, the ε₂ of the transitions between bands is already over 1 at 0.3 eV, the lowest energy that is looked at, so no onset is given. A clear window, in which it stays under 1 just above the plasmon, is looked for only where the plasmon lies under 5 eV.", "The absorption of a small sphere of it in water has no strong, clear peak between 0.5 and 5 eV, but rises to 59 μm² per μm³ by 5 eV. The sphere's plasmon needs ε₁ near −3.5 and a small ε₂."]}, "run_times": {"this_property": ["r²SCAN single point with independent-particle optics (4 atoms, 576 k-points, 144-point k-mesh for the optics, 95 bands, k·p interpolation between the k-points): 1.8 min on 4 vCPUs (Intel Xeon)."]}}